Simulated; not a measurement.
{"formula": "MnSiF6", "space_group": "P2_1/c", "property": "magnetic ground state among collinear orders", "method": {"name": "r²SCAN+U (U = 1.7 eV on Mn)", "program": "dft", "known_error": "On oxides and halides with a U in our tests, it told rightly whether a magnet has a net moment or is an antiferromagnet in 158 of 184, missed measured ordered moments by 0.3 μB on average, and gave an order to 10 of 11 that really have none. Its competing phases and elements may have used one too. Put on one zero, their energies agreed within 0.13 meV per atom in nine of ten, but about one magnetic run in fifty ended in another state."}, "notes": ["The moments are spins alone, and a site's is that within a sphere whose radius is about 0.4 of its atom's shortest bond.", "In our tests on five chlorides and bromides, the gap in r²SCAN with a U was up to 1.5 eV too narrow. We have tested no fluoride, whose gap may be several eV too narrow."], "caution": "Some of these results are doubtful; see the notes after them.", "structure": {"cell": {"a": 5.069, "b": 5.28, "c": 8.896, "beta": 124.5}, "sites": [["Mn", "2a", 0, 0, 0], ["Si", "2d", 0.5, 0, 0.5], ["F", "4e", 0.1777, 0.172, 0.4492], ["F", "4e", 0.2851, 0.7306, 0.4506], ["F", "4e", 0.3819, 0.0206, 0.2802]], "relaxed_in": "r²SCAN+U (U = 1.7 eV on Mn)", "starting_structure": "a calculated one from the Alexandria database"}, "values": {"magnetic_order": "antiferromagnetic", "kind_of_order_is_decided_in_this_method": false, "net_moment_μB_per_formula_unit": 0.0, "site_moments_μB": {"Mn": [4.3, -4.3]}, "list_of_orders": [{"order": "spins opposed in all of the Mn–Mn pairs at 5.07 Å, half at 5.17 Å and none at 7.32 Å", "energy_meV_per_magnetic_atom": -0.5}, {"order": "spins opposed in all of the Mn–Mn pairs at 5.07 Å, half at 5.17 Å and 1/3 at 7.32 Å", "energy_meV_per_magnetic_atom": -0.5}, {"order": "the ground state's order (spins opposed in none of the Mn–Mn pairs at 5.07 Å, all at 5.17 Å and none at 7.32 Å)", "energy_meV_per_magnetic_atom": -0.5}, {"order": "spins opposed in none of the Mn–Mn pairs at 5.07 Å, half at 5.17 Å and 2/3 at 7.32 Å", "energy_meV_per_magnetic_atom": -0.4}, {"order": "parallel spins", "energy_meV_per_magnetic_atom": 0}]}, "ground_state": {"method": "r²SCAN+U", "program": "dft", "energy_above_hull_meV_per_atom": 0}, "notes_on_the_results": {"notes": ["By their coarse meshes of k-points, the list's energies can be several meV off.", "The lowest orders that were compared lie within 1 meV per magnetic atom of each other, so in this method the crystal would order only below about 10 K, if at all, unless other pairs of spins couple more strongly.", "The magnetic order is undecided, since the lowest states are too close to rank with confidence. One of them has a net moment of 5.0 μB per formula unit, and the values are for another. Spins are parallel out to 5.07 Å, and opposed in all of the Mn–Mn pairs at 5.17 Å and in all at 5.19 Å. The spins form alternating (001) layers, 3.7 Å apart.", "This is the lowest state found from ten collinear starts. The list's distances and energies, per Mn, are from rougher runs with fewer k-points, on the structure relaxed from parallel spins. With the full k-points, and relaxed only where that promised a gain, this state lies 0.5 meV per Mn below parallel spins. Relaxing this order promised next to no gain, so its structure is the one to which the parallel start relaxed. The gap depends on the order: in r²SCAN+U and on the same k-points, another state, with a net moment of 5.0 μB per formula unit, has a gap that is 0.33 eV narrower. The list leaves out further states, from −0.4 up."]}}